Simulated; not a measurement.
{"formula": "Ba4CaMn2MoO12", "space_group": "R3m", "property": "lattice thermal conductivity", "of": {"temperature_K": 300}, "method": {"name": "the phonons' Boltzmann equation with three-phonon, four-phonon and isotope scattering but none by spins, and wave-like tunnelling between branches, on forces from r²SCAN+U", "program": "The DFT code, phono3py 4.13 and FourPhonon 1.3, with our own scripts for the force constants", "known_error": "In our test of r²SCAN near 300 K on 7 crystals with such strongly damped phonons, it was typically a factor of 1.4 from the measured value, and mostly too low. None of those was a metal or a magnet, or held hydrogen."}, "notes": ["The crystal is taken as perfectly ordered, and any mixing of its elements on one kind of site, as in a solid solution, would usually lower the conductivity, and greatly if their masses differ widely.", "The conductivity is a mean over directions, for the perfect lattice as it is at 0 K, whether or not that survives to this temperature.", "The force constants were fitted to the forces in 36 randomly displaced supercells, with Born charges found by perturbation theory with PBEsol+U, on the crystal as relaxed in that, with a U of 3.9 eV on Mn and 4.38 eV on Mo.", "The strongest bonds set the cubic forces' share, which says little of a loosely held atom.", "The carriers' medians are weighted by the heat that each mode carries, and that of the free path needn't be the product of the other two. These medians follow whichever modes still carry the heat, so more scattering can raise them.", "Branches are counted from the lowest at each wavevector.", "The phonons' mesh has 441 wavevectors, and a listed mode's share of the heat is that of all its equivalent wavevectors together. The modes nearest Γ also stand for the longer waves that the mesh misses, so their shares, and those of the lowest frequencies, depend on the mesh. The four-phonon rates are sampled at random, so the lifetime and share of a mode that is scattered mostly that way can be far off.", "Tunnelling between branches is in the conductivity, and is left out of the shares of the heat and of the medians.", "An element's sites are numbered in the order in which the structure lists them.", "The heat capacity and the diffusivity too are the vibrations' alone.", "Wavevectors q are in the reciprocal axes of the conventional cell.", "The remaining notes are on the crystal's structure and ground state.", "In our tests on oxides, the gap in r²SCAN with a U missed measured ones by 0.5 eV on average, and was about as often too wide as too narrow.", "r²SCAN+U can choose the wrong magnetic order, or give one to a crystal that really has none."], "caution": "Some of these results are doubtful; see the notes after them.", "values": {"conductivity_W_per_m_K": 1.3, "conductivity_by_axis_W_per_m_K": {"a": 1.3, "b": 1.3, "c": 1.3}, "isotopically_pure_conductivity_W_per_m_K": 1.3, "conductivity_in_100_nm_grains_W_per_m_K": 1.2, "conductivity_by_axis_within_one_100_nm_grain_W_per_m_K": {"a": 1.2, "b": 1.2, "c": 1.2}, "frequency_below_which_heat_is_carried_in_100_nm_grains_cm-1": {"50%": 64, "90%": 306}, "percent_of_heat_by_the_lowest_three_branches_in_100_nm_grains": 51, "lattice_thermal_diffusivity_mm2_per_s": 0.56, "isochoric_heat_capacity_MJ_per_m3_K": 2.3, "heat_carriers": {"median_free_path_nm": 5.1, "median_speed_km_per_s": 2.2, "median_lifetime_ps": 2.4, "percent_of_heat_capacity_that_carries_half_the_heat": 1.2}, "frequency_below_which_heat_is_carried_cm-1": {"50%": 54, "90%": 290}, "percent_of_heat_by_frequency_cm-1": {"0 to 50": 41, "50 to 100": 24, "100 to 150": 14, "150 to 200": 6, "200 to 250": 3, "250 to 300": 3, "300 to 350": 3, "350 to 400": 1, "400 to 450": 1, "over 450": 4}, "percent_of_heat_by_branch": {"1": 14, "2": 19, "3": 23, "4": 1, "5": 3, "6": 1, "7 to 60": 39}, "modes_that_carry_the_most_heat": [{"branch": 3, "at": "q = (0, 0, 1/3)", "equivalent_wavevectors": 2, "frequency_cm-1": 22, "speed_km_per_s": 5.6, "lifetime_ps": 37, "percent_of_heat": 6.3}, {"branch": 3, "at": "q = (1/7, 0, 0)", "equivalent_wavevectors": 6, "frequency_cm-1": 50, "speed_km_per_s": 4.8, "lifetime_ps": 4.2, "percent_of_heat": 5.0}, {"branch": 2, "at": "q = (1/7, 0, 0)", "equivalent_wavevectors": 6, "frequency_cm-1": 28, "speed_km_per_s": 2.8, "lifetime_ps": 8.7, "percent_of_heat": 3.5}, {"branch": 3, "at": "q = (0, 1/7, 1/3)", "equivalent_wavevectors": 6, "frequency_cm-1": 52, "speed_km_per_s": 4.7, "lifetime_ps": 3.3, "percent_of_heat": 3.1}, {"branch": 3, "at": "q = (1/7, 0, 1/3)", "equivalent_wavevectors": 6, "frequency_cm-1": 51, "speed_km_per_s": 4.7, "lifetime_ps": 2.6, "percent_of_heat": 2.6}, {"branch": 2, "at": "q = (1/7, 0, 1/3)", "equivalent_wavevectors": 6, "frequency_cm-1": 29, "speed_km_per_s": 2.8, "lifetime_ps": 6.9, "percent_of_heat": 2.3}, {"branch": 1, "at": "q = (1/7, 0, 1/3)", "equivalent_wavevectors": 6, "frequency_cm-1": 26, "speed_km_per_s": 3.3, "lifetime_ps": 4.5, "percent_of_heat": 2.1}, {"branch": 1, "at": "q = (0, 1/7, 1/3)", "equivalent_wavevectors": 6, "frequency_cm-1": 25, "speed_km_per_s": 3.2, "lifetime_ps": 4.6, "percent_of_heat": 2.1}], "heat_capacity_weighted_anharmonic_linewidth_percent_of_frequency": 4.0, "cubic_forces_at_classical_thermal_displacements_percent_of_harmonic": 16, "four_phonon_percent_of_heat_carrying_phonons_scattering": 20, "tunnelling_percent_of_conductivity": 33}, "structure": {"cell": {"a": 5.85, "c": 29.124}, "sites": [["Ba", "3a", 0, 0, 0], ["Ba", "3a", 0, 0, 0.1431], ["Ba", "3a", 0, 0, 0.4052], ["Ba", "3a", 0, 0, 0.5727], ["Ca", "3a", 0, 0, 0.2801], ["Mn", "3a", 0, 0, 0.6873], ["Mn", "3a", 0, 0, 0.7736], ["Mo", "3a", 0, 0, 0.8651], ["O", "9b", 0.1469, 0.8531, 0.7344], ["O", "9b", 0.1581, 0.8419, 0.8947], ["O", "9b", 0.182, 0.818, 0.32], ["O", "9b", 0.1882, 0.8118, 0.4832]], "relaxed_in": "r²SCAN+U (U = 1.7 eV on Mn and 2.7 eV on Mo)", "starting_structure": "a calculated one from the Materials Project"}, "ground_state": {"method": "r²SCAN+U", "program": "dft", "energy_above_hull_meV_per_atom": 11, "magnetic_order": "antiferromagnetic"}, "notes_on_the_results": {"notes": ["The forces are those of the antiferromagnetic state that was calculated, at 0 K. Its spins then have less symmetry than the crystal, so the fit averages the force constants over their domains, and misses the harmonic forces by 0.6%. Heat that the spins carry is left out, and so is their scattering of phonons. That scattering would lower the lattice's part, above all where the spins are disordered. In our test at 300 K, MnF₂, MnO and MnTe, and NiO and Fe₂O₃ with a U, came out at 0.7 to 1.4 times their measured conductivities, but Cr₂O₃ at 3.4 times.", "The conductivity would be 20% higher without four-phonon scattering, and 1% lower in the relaxation-time approximation.", "Our own correction for the longest sound waves, which phono3py's mesh samples poorly, gives 6% of the conductivity.", "The grains' walls are taken to scatter every phonon. The conductivity in grains includes 0.42 W/(m K) of tunnelling, which was calculated again with the walls' scattering added to the modes' widths. The values by axis within one grain include tunnelling.", "Tunnelling isn't calculated again for the mean values without four-phonon scattering and with one isotope of each element, but is held at 0.42 W/(m K).", "By the fitted force constants, the lowest optical mode at Γ is 54 cm⁻¹, with 63% of its kinetic energy on O (46% on O2 and 10% on O3), 20% on Ba (12% on Ba1) and 12% on Mo; and the lowest mode of the waves that double the cell, at q = (0, 0, 3/2), is 33 cm⁻¹, moving the atoms mostly perpendicular to c, with 42% of its kinetic energy on Ba (27% on Ba4 and 10% on Ba1), 31% on O (19% on O2) and 17% on Mo. Under 40 cm⁻¹ the fit can be off by tens of cm⁻¹, and can hide a weak instability. A mode can be low because its atoms are heavy, so these shares needn't show which atom is held most loosely.", "At 300 K its phonons are strongly damped. Heat then also shifts their frequencies, which is left out, and can change the value by a third or more.", "A separate calculation of its harmonic spectrum, by frozen waves, found no imaginary mode at its own wavevectors."]}, "run_times": {"this_property": ["Drawing of randomly displaced supercells: 3 s on 4 vCPUs (Intel Xeon).", "r²SCAN+U single point, 40 runs (spin-polarised): from 10 s (120 atoms, 1 k-point) to 1.9 min (200 atoms, 4 k-points) on 16 vCPUs (AMD EPYC), summing to 36 min.", "PBEsol+U single point (40 atoms, 16 k-points, spin-polarised): 35 s on 4 vCPUs (AMD EPYC).", "PBEsol+U single point (40 atoms, 80 k-points, spin-polarised): 39 s on 16 vCPUs (AMD EPYC).", "PBEsol+U relaxation (40 atoms, 16 k-points, spin-polarised, 8 steps): 19 s on 16 vCPUs (AMD EPYC).", "PBEsol+U single point with band energies, 2 runs (40 atoms, 80 k-points, spin-polarised): 73 s (bands at 28 k-points) and 98 s (bands at 54 k-points) on 16 vCPUs (AMD EPYC).", "PBEsol+U DFPT permittivity and Born charges with their ground state (40 atoms, 36 k-points, further k-points of its own for the field's response, spin-polarised): 1.9 min on 16 vCPUs (AMD EPYC).", "phono3py and FourPhonon, phonon Boltzmann transport with three-phonon scattering and randomly sampled four-phonon processes, after a fit of force constants to given forces (20 atoms, 441 three-phonon q-points): 6.4 min on 16 vCPUs (AMD EPYC).", "Together these used 13 vCPU-hours."]}}